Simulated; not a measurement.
{"formula": "Cu3MnSe2S2", "space_group": "C2", "property": "band gap", "method": {"name": "HSE06, without phonons or spin–orbit coupling", "program": "dft", "known_error": "In our tests HSE06 and r²SCAN disagreed on which magnets are half-metals, as on Co₂MnSi and Co₂FeSi, and we have no test of one spin's gap against measurement."}, "notes": ["HSE06 exaggerates a metal's splitting of the spins, and can make a half-metal of one that really has no such gap, or no moments.", "The calculation keeps the crystal's symmetry, so it could miss a gap that needs orbitals or charges to order, or atoms to pair.", "The remaining notes are on the crystal's structure and ground state.", "Without a U, r²SCAN can turn an insulating sulfide or selenide with moments into a metal, as r²SCAN did GaV₄S₈ in our tests, though most such metals had no gap in HSE06 either.", "r²SCAN can give a metal moments that are too large, or that the real one lacks, and can choose the wrong order."], "values": {"band_gap_eV": 0.0, "gap_of_one_spin_eV": 3.28}, "structure": {"cell": {"a": 11.989, "b": 5.371, "c": 5.378, "beta": 116.59}, "sites": [["Cu", "2a", 0, 0, 0], ["Cu", "4c", 0.25, 0.4761, 0.2721], ["Mn", "2b", 0, 0.455, 0.5], ["Se", "4c", 0.1256, 0.727, 0.8768], ["S", "4c", 0.1262, 0.2247, 0.3748]], "relaxed_in": "r²SCAN", "starting_structure": "a calculated one from the Open Quantum Materials Database"}, "ground_state": {"method": "r²SCAN", "program": "dft", "energy_above_hull_meV_per_atom": 40, "band_gap_eV": 0.0, "magnetic_order": "ferrimagnetic"}, "notes_on_the_results": {"notes": ["It is a half-metal in HSE06: the minority spin has a gap of 3.28 eV, with the Fermi level about 0.2 eV above the gap's lower edge.", "In r²SCAN it isn't a half-metal."]}, "run_times": {"this_property": ["HSE06 single point with band energies, 2 runs (8 atoms, 5×5×5 k-mesh, bands at 14 k-points, spin-polarised): 1.7 to 1.8 min each on 16 vCPUs (AMD EPYC).", "PBEsol+U single point, 2 runs (8 atoms, 16 k-points, spin-polarised): 7 s each on 4 vCPUs (AMD EPYC).", "PBEsol+U search for the lowest filling of the orbitals (8 atoms, 16 k-points, spin-polarised, light settings): 10 s on 4 vCPUs (AMD EPYC).", "Together these used 57 vCPU-minutes."]}}